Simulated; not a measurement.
{"material": "amorphous Si₈₈C₁₂ at 2.352 g/cm³", "family": "covalent amorphous films", "design": {"base": "Si", "second": "C", "second_percent": 12, "third": null, "third_percent": 0, "fourth": null, "fourth_percent": 0, "packing": 99}, "nominal_atomic_percent": {"C": 12.0, "Si": 88.0}, "method": "One cell of this glass, which learned potentials quenched from the melt and DFT then relaxed. One cell's values scatter about the glass's. Springs hindered gas molecules from forming while it was hot, and where there is Si they also hinder any O from bonding to C or H. The density is an input. So fast a quench leaves far more dangling bonds than a real film has, and the composition may really crystallise or unmix. VASP then calculated the cells in r²SCAN+rVV10 at one k-point, without spin. A cell counts as relaxed if no force is over 0.15 eV/Å. A learned potential proposes how the ions follow a strain or a field, and directions in which it slides are pinned. That can leave one cell's modulus a fifth too high. The moduli are Voigt's averages, an upper bound. Neighbours are counted within 0.4 Å of the sum of their covalent radii but not across four-membered rings, and their means are over the atoms other than hydrogen. The mean bond length averages each kind of bond's median, and leaves out bonds to hydrogen. The formation energy is from the elements' crystals and molecules, whose runs had their own cutoff and k-meshes, with no correction. The electrons' responses are plain r²SCAN's. The spectrum is of independent electrons on a finer mesh, with the empty bands raised by HSE06's shift. The index is at 633 nm, from ε∞ in a finite field, with that spectrum's dispersion. A defect's absorption can pull a cell's index below √ε∞.", "check_against_measurements": {"summary": "Against measurements on deposited films, at their measured densities, this method's mean error, and its root-mean-square error in a change, were: Young's modulus 15% high and 31% (9 cases, and 4 with no value); index 31% high and 76% (10 cases, and 7 with no value); dielectric constant κ 4% low and 23% (13 cases, and 1 with no value). Over amorphous materials of all sorts, they were 1% high and 2% for 50 bond lengths, and 1% high and 13% for 53 coordination numbers. The index did no better than predicting no change. No formation energy or thermal conductivity was compared.", "properties": {"Young's modulus": {"bar": "missed, with an error in a change of 31%, against a bar of 22% and 143% for predicting no change", "least_change_taken_as_resolved": "37%"}, "dielectric constant κ": {"bar": "missed, with an error in a change of 23%, against a bar of 15% and 40% for predicting no change", "least_change_taken_as_resolved": "27%"}, "mean bond length": {"bar": "missed, with an error in a change of 2.7% among films, against a bar of 2% and 22% for predicting no change", "least_change_taken_as_resolved": "4%"}, "mean coordination number": {"bar": "missed, with an error in a change of 13% (15% among films), against a bar of 10% and 69% for predicting no change", "least_change_taken_as_resolved": "17%"}}, "failed": {"refractive index": "an error in a change of 76%, against a bar of 3.5% and 18% for predicting no change"}}, "atoms_in_the_cell": {"C": 12, "Si": 88}, "density_g_per_cm3": 2.352, "youngs_modulus_gpa": 131.287, "mean_coordination": 3.92, "mean_bond_length_angstrom": 2.277, "formation_energy_ev_per_atom": 0.244, "pressure_gpa": -3.41, "bulk_modulus_gpa": 75.502, "shear_modulus_gpa": 54.242, "failures": [], "structure_from_the_learned_potential": {"cubic_cell_side_angstrom": 12.269, "positions_angstrom": {"C": [[11.269, 7.608, 11.711], [11.514, 11.757, 8.702], [1.673, 9.141, 12.159], [1.674, 6.364, 10.697], [11.766, 9.081, 2.166], [9.068, 9.436, 0.611], [0.941, 6.405, 1.421], [8.761, 11.83, 11.114], [0.511, 8.97, 9.192], [6.692, 9.507, 10.995], [11.538, 10.739, 11.675], [9.692, 9.258, 9.724]], "Si": [[8.675, 8.136, 6.247], [8.119, 2.714, 1.002], [6.492, 7.808, 3.333], [8.581, 8.826, 3.864], [6.169, 11.363, 1.795], [2.114, 7.26, 4.363], [4.97, 4.825, 4.802], [3.593, 9.116, 11.931], [8.508, 10.047, 11.147], [6.189, 3.14, 5.851], [2.95, 0.458, 3.404], [11.382, 10.213, 9.803], [10.812, 7.935, 3.458], [5.406, 10.751, 11.855], [3.208, 6.532, 9.592], [8.341, 7.803, 1.239], [7.311, 2.472, 9.418], [1.191, 2.216, 7.147], [9.781, 12.012, 3.041], [1.519, 5.439, 3.026], [7.012, 5.672, 4.0], [6.591, 7.829, 11.917], [6.392, 1.488, 2.159], [1.095, 10.985, 12.094], [3.684, 4.337, 2.866], [8.451, 0.451, 4.913], [4.275, 10.765, 3.223], [8.372, 10.443, 2.084], [0.568, 0.835, 9.07], [10.903, 9.245, 0.467], [11.883, 10.791, 3.132], [0.758, 8.008, 10.881], [9.965, 4.613, 6.928], [0.575, 5.086, 9.738], [4.974, 1.364, 6.729], [5.018, 4.018, 11.611], [11.522, 3.024, 5.9], [5.069, 1.98, 9.017], [8.17, 0.315, 9.597], [4.114, 2.118, 2.193], [6.447, 11.857, 6.126], [1.062, 0.018, 2.033], [10.245, 1.031, 6.26], [2.516, 10.849, 6.466], [6.681, 7.682, 7.464], [2.776, 0.879, 5.875], [8.359, 4.22, 2.778], [9.295, 9.734, 7.856], [7.728, 6.158, 10.612], [4.431, 4.436, 9.325], [7.761, 3.838, 7.553], [4.703, 10.366, 5.474], [9.969, 7.418, 10.247], [11.225, 1.91, 10.409], [10.401, 0.06, 11.721], [7.288, 11.028, 8.1], [10.162, 0.896, 8.593], [3.91, 8.742, 9.629], [9.101, 6.021, 5.216], [4.317, 0.452, 10.719], [6.13, 9.308, 9.177], [2.254, 6.287, 7.514], [1.438, 3.242, 0.246], [12.058, 3.921, 3.67], [11.031, 6.084, 8.539], [2.054, 5.593, 0.146], [10.394, 5.527, 2.924], [0.271, 7.649, 7.708], [3.122, 8.704, 2.78], [2.219, 11.864, 10.179], [10.149, 1.405, 1.383], [5.408, 8.172, 5.539], [11.479, 6.044, 0.638], [1.178, 8.343, 1.559], [6.562, 5.597, 8.557], [7.505, 2.368, 4.074], [11.795, 3.943, 11.408], [11.081, 11.183, 6.961], [2.154, 4.081, 8.272], [2.122, 9.984, 8.759], [3.761, 6.579, 5.797], [4.248, 5.532, 0.933], [0.414, 10.389, 5.37], [3.593, 2.189, 12.189], [0.06, 2.228, 1.942], [0.118, 8.114, 5.35], [4.812, 7.741, 1.292], [7.377, 3.847, 11.337]]}}, "structure_relaxed_by_dft": {"cubic_cell_side_angstrom": 12.269, "positions_angstrom": {"C": [[11.303, 7.667, 11.643], [11.51, 11.784, 8.703], [1.711, 9.161, 12.144], [1.692, 6.388, 10.694], [11.76, 9.07, 2.142], [9.059, 9.375, 0.553], [0.905, 6.427, 1.413], [8.716, 11.852, 11.152], [0.509, 9.0, 9.156], [6.668, 9.511, 10.965], [11.539, 10.765, 11.663], [9.684, 9.29, 9.678]], "Si": [[8.707, 8.099, 6.23], [8.126, 2.706, 1.003], [6.464, 7.738, 3.457], [8.587, 8.788, 3.805], [6.18, 11.358, 1.793], [2.136, 7.256, 4.361], [4.94, 4.781, 4.814], [3.631, 9.192, 11.89], [8.492, 10.067, 11.12], [6.181, 3.119, 5.878], [2.943, 0.44, 3.408], [11.383, 10.244, 9.789], [10.824, 7.885, 3.399], [5.431, 10.803, 11.845], [3.218, 6.559, 9.553], [8.491, 7.607, 0.952], [7.266, 2.444, 9.434], [1.215, 2.212, 7.181], [9.76, 11.993, 2.998], [1.509, 5.45, 3.029], [7.007, 5.598, 4.04], [6.53, 7.831, 11.879], [6.392, 1.483, 2.162], [1.098, 11.009, 12.08], [3.663, 4.325, 2.863], [8.429, 0.429, 4.884], [4.276, 10.755, 3.221], [8.374, 10.399, 2.049], [0.569, 0.854, 9.069], [10.908, 9.271, 0.431], [11.865, 10.788, 3.113], [0.792, 8.047, 10.842], [9.973, 4.548, 7.041], [0.573, 5.105, 9.763], [4.969, 1.339, 6.73], [5.024, 4.046, 11.615], [11.533, 2.994, 5.97], [5.024, 1.979, 9.004], [8.159, 0.318, 9.6], [4.106, 2.106, 2.198], [6.436, 11.835, 6.102], [1.053, 0.031, 2.019], [10.189, 1.031, 6.279], [2.508, 10.852, 6.436], [6.722, 7.663, 7.486], [2.776, 0.888, 5.875], [8.38, 4.182, 2.801], [9.314, 9.752, 7.805], [7.719, 6.151, 10.619], [4.422, 4.474, 9.348], [7.751, 3.795, 7.589], [4.689, 10.338, 5.475], [9.994, 7.469, 10.2], [11.228, 1.925, 10.405], [10.389, 0.077, 11.718], [7.312, 11.035, 8.067], [10.134, 0.918, 8.601], [3.909, 8.775, 9.585], [9.08, 5.931, 5.352], [4.299, 0.467, 10.71], [6.121, 9.327, 9.124], [2.233, 6.318, 7.498], [1.459, 3.284, 0.278], [12.091, 3.915, 3.764], [11.048, 6.078, 8.555], [2.06, 5.638, 0.146], [10.337, 5.457, 3.317], [0.257, 7.674, 7.675], [3.117, 8.708, 2.77], [2.207, 11.89, 10.168], [10.167, 1.417, 1.394], [5.393, 8.15, 5.606], [11.448, 6.143, 0.562], [1.184, 8.36, 1.546], [6.557, 5.57, 8.554], [7.483, 2.358, 4.08], [11.792, 3.952, 11.428], [11.094, 11.215, 6.938], [2.156, 4.107, 8.291], [2.117, 10.021, 8.733], [3.759, 6.538, 5.804], [4.271, 5.555, 0.955], [0.396, 10.391, 5.354], [3.604, 2.207, 12.194], [0.059, 2.269, 1.966], [0.117, 8.103, 5.317], [4.939, 7.723, 1.48], [7.382, 3.835, 11.341]]}}, "run_times": ["melt and quenches on learned NEPs in LAMMPS, and an anneal on PET-MAD-S 1.6, 6 runs (100 atoms): 3,875 to 4,755 s each on 4 vCPUs (AMD EPYC).", "r²SCAN+rVV10 relaxation in VASP, 6 runs (100 atoms): 617 to 1,150 s each on 16 vCPUs (AMD EPYC).", "a step, with no result, 4 runs: 37 to 101 s each on 16 vCPUs (AMD EPYC, Intel Xeon).", "r²SCAN+rVV10 elastic constants in VASP, 6 runs (100 atoms): 1,090 to 6,138 s each on 16 vCPUs (AMD EPYC, Intel Xeon).", "HSE06 levels in VASP, 4 runs (100 atoms): 128 to 1,031 s each on 16 vCPUs (AMD EPYC).", "r²SCAN optical spectrum in VASP, 4 runs (100 atoms): 567 to 660 s each on 16 vCPUs (AMD EPYC)."]}